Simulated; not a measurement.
{"formula": "MnNiPd2", "space_group": "P4/mmm", "property": "magnetic ground state among collinear orders", "method": {"name": "r²SCAN", "program": "dft", "known_error": "On metals of V to Ni other than oxides and halides in our tests, it told rightly whether a magnet has a net moment or is an antiferromagnet in 82 of 96, made strong magnets' net moments 14% too large on average, and gave moments to 13 of 22 that have no magnetic order. Its competing phases and elements may have used any of our builds. Put on one zero, their energies agreed within 0.13 meV per atom in nine of ten, but about one magnetic run in fifty ended in another state."}, "notes": ["The moments are spins alone, and a site's is that within a sphere whose radius is about 0.4 of its atom's shortest bond.", "Moments that are too large can reverse the polarisation's sign, as they do in iron.", "In our tests r²SCAN made most magnetic metals' net moments too large, a few by over half. A weak moment can be several times too large, and even a large one may not be real."], "caution": "Some of these results are doubtful; see the notes after them.", "structure": {"cell": {"a": 3.865, "c": 3.672}, "sites": [["Mn", "1a", 0, 0, 0], ["Ni", "1c", 0.5, 0.5, 0], ["Pd", "2e", 0, 0.5, 0.5]], "relaxed_in": "r²SCAN", "starting_structure": "a calculated one from the Alexandria database"}, "values": {"magnetic_order": "ferromagnetic", "kind_of_order_is_decided_in_this_method": true, "net_moment_μB_per_formula_unit": 5.39, "magnetisation_T": 1.14, "site_moments_μB": {"Mn": 4.02, "Ni": 0.83, "Pd": 0.31}, "spin_polarisation_at_fermi_level_percent": -58, "list_of_orders": [{"order": "parallel spins", "energy_meV_per_magnetic_atom": 0}, {"order": "spins opposed in none of the Mn–Mn pairs at 3.66 Å and 1/4 at 3.87 Å", "energy_meV_per_magnetic_atom": 33}, {"order": "spins opposed in none of the Mn–Mn pairs at 3.66 Å and half at 3.87 Å", "energy_meV_per_magnetic_atom": 55}, {"order": "spins opposed in all of the Mn–Mn pairs at 3.66 Å and half at 3.87 Å", "energy_meV_per_magnetic_atom": 56}]}, "ground_state": {"method": "r²SCAN", "program": "dft", "energy_above_hull_meV_per_atom": 65}, "notes_on_the_results": {"notes": ["By their coarse meshes of k-points, the list's energies can be several meV off.", "The polarisation is averaged over about 0.1 eV, and is negative since it favours the minority spin.", "This is the lowest state found from eight collinear starts. The list's distances and energies, per Mn or Ni atom, are from rougher runs with fewer k-points, on the structure relaxed from parallel spins. With the two compared states relaxed and with the full k-points, the best other state of short period (spins opposed in none of the pairs at 3.66 Å and half at 3.87 Å) lies 52 meV per Mn or Ni atom higher. An order that turns over less often, as with two layers up and two down, or unevenly, as with one spin in four, lies closer to parallel spins, at +33 meV per Mn or Ni atom in the rougher runs, but isn't counted as the best other state. The list leaves out further states, from +61 up."]}}